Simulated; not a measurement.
{"formula": "Ba2Ir2Ga", "space_group": "C2/c", "property": "Bader charges", "method": {"name": "r²SCAN, with Bader's analysis of the density", "program": "our DFT code", "known_error": "In our tests on over 100 crystals, our DFT code's and VASP's mean charges of an element differed by 0.01 e in the median, and by about 0.3 e at most, in perchlorates, where our DFT code's match a calculation with all the electrons."}, "notes": ["A Bader charge is not an oxidation state: in a salt it's usually smaller, and in an alloy it also counts how the atoms share the space.", "Our own script averages the atoms' charges, and gives any maximum of the density on a bond between two like atoms of a non-metal or metalloid to those atoms.", "Electrons between the atoms, as in an electride, count as an atom's unless the density has a maximum there.", "The values leave out spin–orbit coupling."], "structure": {"cell": {"a": 10.136, "b": 6.447, "c": 7.836, "beta": 101.52}, "sites": [["Ba", "8f", 0.146, 0.1367, 0.1372], ["Ir", "8f", 0.1401, 0.3521, 0.5106], ["Ga", "4e", 0, 0.5666, 0.25]], "relaxed_in": "r²SCAN", "starting_structure": "a calculated one from the Alexandria database"}, "values": {"mean_charges_e": {"Ba": 1.16, "Ir": -1.24, "Ga": 0.17}, "mean_basin_volumes_Å3": {"Ba": 25.8, "Ir": 27.4, "Ga": 19.1}}, "ground_state": {"method": "r²SCAN", "program": "our DFT code", "energy_above_hull_meV_per_atom": 75, "magnetic_order": "none"}, "run_times": {"this_property": ["Our DFT code, r²SCAN single point with Bader charges (10 atoms, 384 k-points): 16 s on 16 vCPUs (AMD EPYC)."]}}